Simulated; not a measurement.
{"material": "amorphous SiO₂/largely crystalline HfO₂ with an oxide layer of 75% Pa and 25% In", "family": "dipole layers between amorphous silica and largely crystalline hafnia", "design": {"dopant": "In", "codopant": "Pa", "share": 75}, "added_cations_1e14_per_cm2": {"In": 1.81, "Pa": 5.44}, "method": "Learned potentials made this structure. NEP89 quenched the two films, and PET-MAD relaxed them, and then, with every mass set to 25 u, melted the middle of the stack at 5000 K, held it at 3200 K for 4.5 ps, cooled it to 1400 K in 9 ps and then to 100 K, and relaxed it. r²SCAN at 500 eV (PAW, Γ point, dipole correction) then relaxed it for up to 12 steps, towards 0.12 eV/Å. Atoms tagged 0 stayed where the potentials put them, and those tagged 2 moved as one body. The undoped stacks' and crystalline oxides' values were calculated beforehand in the DFT code, with the same PAW files. A threshold shift is the vacuum step of a blank, which is the same stack with a layer of HfO₂, less this stack's.", "check_against_measurements": "This method missed its check: for six elements, differences between mean shifts were 0.32 V off, where 0.25 was allowed and predicting no change gives 0.44. That supports a large change's direction, and not its size. The other quantities are unchecked. No measured shift was compared for In. No measured shift was compared for Pa.", "limits": "There is no silicon channel, gate metal or fixed charge, and the layer was put at the interface by hand. The potentials have no explicit long-range electrostatics. PET-MAD's energies favour large dipoles more than r²SCAN's do, so it probably exaggerates differences between layers. The slab's free faces can set its gap. The melt's height is fixed by an assumed volume for each oxide, which the added thickness mostly repeats.", "note": "This is one small glass. Its step scatters from glass to glass by 0.6 to 1.2 V, depending on the layer, so only the mean of many is a prediction. A state's shares are as the DFT code divides it among the atoms, and another division would give other shares.", "zero_of_the_shifts": "The blank only adds HfO₂ to HfO₂, which should shift nothing, yet its vacuum step lies 0.26 ± 0.05 V from that of the stack with no layer, for an unknown cause. So the zero of these shifts is unsure by about that much, and those from the blank were mostly more negative than the measured ones. This layer's mean shift is negative from the blank and positive from the stack with no layer, so the calculation doesn't show which way it moves a threshold.", "threshold_shift_of_all_cells_V": {"mean": -0.176, "standard_error": 0.06, "cells": 127, "mean_from_the_stack_with_no_layer": 0.085}, "r2SCAN": {"vacuum_step_hafnia_less_silica_eV": -0.855, "slab_gap_eV": 2.848, "highest_filled_state_shares": {"O": 0.94, "Si": 0.0, "Hf": 0.04, "Pa": 0.02, "In": 0.0}, "lowest_empty_state_shares": {"O": 0.12, "Si": 0.0, "Hf": 0.0, "Pa": 0.88, "In": 0.0}, "threshold_shift_V": -0.111, "largest_force_left_eV_per_angstrom": 0.101, "dopants": {"In": {"effective_coordination_number": 3.95, "oxygen_bond_angstrom": 2.071, "share_of_its_oxygens_on_Si": 0.14, "share_of_its_oxygens_on_Hf": 0.57}, "Pa": {"effective_coordination_number": 5.97, "oxygen_bond_angstrom": 2.192, "share_of_its_oxygens_on_Si": 0.37, "share_of_its_oxygens_on_Hf": 0.43}}, "Si_O_Si_bridges": 41, "oxygens_on_one_Si": 14, "O_O_bonds": 0}, "HSE06_on_that_structure": {"vacuum_step_hafnia_less_silica_eV": -0.9, "slab_gap_eV": 4.278}, "structure_from_the_learned_potentials": {"cell_angstrom": [10.5, 10.5, 30.0], "elements": "O Si Si Si O O O Si O O O O O O O Si O O Si Si O O Si O O Si O O Si O Si O Si O Si O O O Si O O O O O Si Si O O O Si O O O O Si O O Si O O O O O Si O Si O Si Si Si O O O O Hf O O O Hf Hf O Hf O Hf Hf O O Hf O O O O Hf O O O O Hf Hf O O O Hf O O Hf O O O O Hf O Hf Hf O O Hf Hf Hf O O O O O O O O O Hf O O Hf Hf Hf Hf O O O O Hf O O O O O O O Pa O Pa O O In O O O Pa Pa O O O Pa Pa O O O O In O O", "tags": "00010101100101010011101101110001011110000001000010010101011110101100010112121211111222221212111212222222112122211212121121221211112122121122211111111111111111111111111111", "positions_angstrom": [[7.743, 0.365, 5.807], [9.655, 6.299, 8.426], [7.18, 1.645, 6.682], [8.687, 5.525, 11.209], [1.966, 5.513, 6.009], [2.438, 3.429, 9.907], [10.245, 7.582, 7.641], [2.453, 9.762, 10.561], [2.801, 0.857, 10.671], [6.762, 8.245, 5.612], [7.498, 1.3, 8.26], [3.594, 0.374, 16.802], [8.402, 5.485, 7.775], [6.784, 8.923, 12.639], [0.429, 5.288, 8.347], [5.742, 1.43, 13.006], [3.124, 0.401, 7.033], [3.268, 7.054, 7.771], [0.32, 9.971, 12.903], [0.001, 3.288, 12.202], [7.322, 4.614, 10.956], [9.973, 4.476, 6.055], [6.232, 4.156, 12.089], [5.079, 5.246, 12.26], [5.882, 6.712, 7.6], [7.699, 5.686, 14.023], [9.293, 9.986, 12.263], [7.364, 10.082, 10.344], [1.796, 0.036, 7.903], [5.55, 1.588, 6.482], [4.544, 6.226, 8.358], [1.205, 9.564, 11.582], [3.195, 3.532, 8.45], [9.109, 6.515, 9.969], [1.637, 5.405, 13.581], [9.3, 2.685, 13.07], [3.632, 7.587, 20.669], [1.057, 1.199, 8.798], [6.973, 10.341, 8.809], [4.412, 6.795, 5.473], [4.245, 4.676, 7.976], [9.366, 8.758, 5.621], [4.045, 2.17, 8.558], [7.063, 4.21, 13.524], [7.913, 9.271, 6.202], [8.308, 4.665, 6.378], [7.144, 5.593, 5.574], [2.264, 9.379, 8.949], [3.169, 5.492, 14.109], [2.872, 6.86, 6.194], [5.365, 10.351, 8.451], [4.649, 6.405, 9.924], [7.734, 9.245, 7.85], [3.625, 8.778, 11.03], [6.051, 6.814, 5.988], [0.539, 2.18, 11.176], [7.751, 3.126, 6.352], [7.737, 10.045, 11.931], [1.698, 4.02, 16.855], [1.698, 6.231, 12.186], [7.372, 2.946, 16.649], [1.903, 3.441, 7.438], [3.388, 5.817, 18.823], [0.908, 4.65, 6.915], [9.956, 4.542, 11.361], [5.473, 9.191, 13.609], [0.64, 10.018, 6.932], [0.274, 8.526, 6.441], [4.538, 0.976, 7.6], [1.726, 1.953, 10.12], [1.712, 7.989, 5.803], [8.587, 5.217, 15.269], [10.322, 7.607, 16.77], [2.173, 5.818, 22.706], [10.156, 2.422, 20.358], [10.146, 2.322, 22.499], [6.002, 1.94, 14.531], [2.174, 9.318, 22.709], [4.751, 2.269, 20.371], [4.754, 5.71, 20.371], [0.323, 0.552, 20.898], [10.017, 5.85, 20.344], [4.182, 7.526, 16.478], [3.64, 9.317, 24.106], [6.304, 0.574, 23.004], [7.419, 2.325, 22.707], [4.892, 5.823, 22.522], [6.304, 7.572, 23.004], [1.209, 3.815, 13.223], [4.935, 0.571, 24.479], [3.566, 3.949, 20.477], [7.75, 4.074, 24.523], [10.153, 9.216, 20.356], [6.097, 0.591, 17.181], [0.864, 4.156, 20.731], [7.417, 9.323, 22.709], [1.026, 0.574, 16.749], [3.64, 2.316, 24.106], [8.896, 2.322, 24.087], [10.189, 7.572, 24.454], [7.748, 0.575, 24.522], [10.145, 5.821, 22.499], [3.639, 5.817, 24.104], [4.891, 9.322, 22.523], [0.913, 7.536, 20.806], [2.308, 0.498, 18.435], [2.492, 7.566, 24.522], [5.965, 0.542, 20.873], [2.492, 4.067, 24.522], [4.935, 7.568, 24.479], [1.06, 0.567, 22.987], [6.238, 5.883, 18.961], [2.299, 7.534, 19.21], [1.06, 4.067, 22.984], [8.801, 0.362, 15.944], [2.491, 0.566, 24.527], [4.676, 6.126, 15.271], [8.896, 5.821, 24.086], [2.16, 4.055, 18.918], [5.806, 9.422, 15.146], [10.19, 4.069, 24.455], [8.656, 9.36, 18.981], [10.187, 0.572, 24.455], [4.935, 4.07, 24.48], [6.128, 7.634, 20.906], [4.892, 2.324, 22.523], [3.498, 0.592, 20.206], [6.065, 4.066, 20.89], [4.789, 9.384, 20.356], [3.476, 2.474, 18.316], [2.174, 2.316, 22.708], [7.435, 7.619, 19.363], [1.059, 7.568, 22.984], [8.896, 9.321, 24.087], [4.902, 9.354, 16.951], [7.419, 5.822, 22.707], [3.421, 2.432, 15.013], [8.887, 7.557, 20.779], [7.75, 7.572, 24.521], [6.304, 4.073, 23.005], [10.145, 9.322, 22.499], [3.506, 9.124, 18.618], [1.129, 2.178, 19.032], [8.827, 4.192, 20.602], [6.011, 8.936, 18.663], [9.58, 3.971, 18.019], [8.728, 6.181, 18.665], [10.286, 5.532, 16.676], [10.067, 3.002, 15.644], [1.479, 2.274, 15.351], [0.365, 8.842, 14.041], [1.071, 9.308, 18.924], [7.994, 0.506, 17.894], [5.511, 2.692, 12.004], [7.264, 0.95, 12.624], [4.815, 0.109, 12.99], [7.584, 4.029, 18.838], [3.733, 6.82, 11.793], [4.433, 7.938, 13.534], [5.925, 2.66, 18.772], [0.766, 0.852, 13.718], [4.975, 2.4, 16.648], [8.233, 2.308, 14.863], [8.421, 6.262, 12.658], [4.978, 4.464, 16.334], [8.538, 1.883, 19.309], [0.687, 5.881, 14.754], [10.448, 9.466, 15.916], [0.913, 5.915, 18.776], [6.483, 6.558, 14.574]]}, "structure_after_r2SCAN": {"cell_angstrom": [10.5, 10.5, 30.0], "elements": "O Si Si Si O O O Si O O O O O O O Si O O Si Si O O Si O O Si O O Si O Si O Si O Si O O O Si O O O O O Si Si O O O Si O O O O Si O O Si O O O O O Si O Si O Si Si Si O O O O Hf O O O Hf Hf O Hf O Hf Hf O O Hf O O O O Hf O O O O Hf Hf O O O Hf O O Hf O O O O Hf O Hf Hf O O Hf Hf Hf O O O O O O O O O Hf O O Hf Hf Hf Hf O O O O Hf O O O O O O O Pa O Pa O O In O O O Pa Pa O O O Pa Pa O O O O In O O", "tags": "00010101100101010011101101110001011110000001000010010101011110101100010112121211111222221212111212222222112122211212121121221211112122121122211111111111111111111111111111", "positions_angstrom": [[7.743, 0.365, 5.807], [9.655, 6.299, 8.426], [7.18, 1.645, 6.682], [8.768, 5.525, 11.193], [1.966, 5.513, 6.009], [2.448, 3.422, 9.906], [10.245, 7.582, 7.641], [2.537, 9.747, 10.546], [2.827, 0.849, 10.657], [6.762, 8.245, 5.612], [7.498, 1.3, 8.26], [3.614, 0.475, 16.598], [8.402, 5.485, 7.775], [7.025, 8.975, 12.639], [0.429, 5.288, 8.347], [5.89, 1.481, 12.977], [3.124, 0.401, 7.033], [3.268, 7.054, 7.771], [0.408, 9.971, 12.859], [0.09, 3.315, 12.154], [7.406, 4.613, 10.939], [9.973, 4.476, 6.055], [6.3, 4.205, 12.072], [5.212, 5.36, 12.255], [5.882, 6.712, 7.6], [7.82, 5.666, 14.019], [9.458, 10.097, 12.084], [7.387, 10.105, 10.331], [1.796, 0.036, 7.903], [5.55, 1.588, 6.482], [4.544, 6.226, 8.358], [1.362, 9.456, 11.625], [3.195, 3.532, 8.45], [9.134, 6.54, 9.964], [1.704, 5.422, 13.484], [9.397, 2.776, 13.067], [3.767, 7.639, 20.494], [1.057, 1.199, 8.798], [6.973, 10.341, 8.809], [4.412, 6.795, 5.473], [4.245, 4.676, 7.976], [9.366, 8.758, 5.621], [4.045, 2.17, 8.558], [7.112, 4.234, 13.508], [7.913, 9.271, 6.202], [8.308, 4.665, 6.378], [7.144, 5.593, 5.574], [2.264, 9.379, 8.949], [3.247, 5.639, 13.961], [2.872, 6.86, 6.194], [5.365, 10.351, 8.451], [4.632, 6.372, 9.926], [7.734, 9.245, 7.85], [3.758, 8.789, 10.968], [6.051, 6.814, 5.988], [0.561, 2.158, 11.157], [7.751, 3.126, 6.352], [7.885, 10.13, 11.877], [1.808, 4.111, 16.725], [1.763, 6.23, 12.07], [7.451, 3.029, 16.62], [1.903, 3.441, 7.438], [3.507, 5.858, 18.67], [0.908, 4.65, 6.915], [10.055, 4.56, 11.29], [5.683, 9.221, 13.541], [0.64, 10.018, 6.932], [0.274, 8.526, 6.441], [4.538, 0.976, 7.6], [1.746, 1.939, 10.107], [1.712, 7.989, 5.803], [8.723, 5.037, 15.186], [10.265, 7.552, 16.627], [2.315, 5.874, 22.512], [10.268, 2.486, 20.152], [10.288, 2.379, 22.306], [6.148, 1.978, 14.505], [2.316, 9.375, 22.515], [4.824, 2.303, 20.204], [4.87, 5.77, 20.2], [0.433, 0.602, 20.675], [10.139, 5.882, 20.165], [4.222, 7.59, 16.34], [3.781, 9.373, 23.913], [6.446, 0.63, 22.811], [7.561, 2.381, 22.513], [5.033, 5.879, 22.328], [6.446, 7.628, 22.811], [1.34, 3.82, 13.134], [5.076, 0.627, 24.285], [3.689, 4.004, 20.332], [7.892, 4.13, 24.329], [10.276, 9.258, 20.171], [6.08, 0.673, 17.1], [0.996, 4.21, 20.541], [7.558, 9.38, 22.516], [1.069, 0.545, 16.606], [3.781, 2.373, 23.913], [9.038, 2.378, 23.893], [10.33, 7.629, 24.26], [7.89, 0.631, 24.328], [10.287, 5.878, 22.306], [3.78, 5.873, 23.91], [5.033, 9.379, 22.33], [1.043, 7.585, 20.619], [2.384, 0.524, 18.293], [2.633, 7.623, 24.329], [6.1, 0.588, 20.654], [2.633, 4.124, 24.328], [5.077, 7.625, 24.286], [1.201, 0.624, 22.794], [6.344, 5.934, 18.802], [2.436, 7.582, 19.044], [1.201, 4.123, 22.791], [8.802, 0.479, 15.916], [2.633, 0.623, 24.334], [4.796, 6.223, 15.142], [9.038, 5.877, 23.893], [2.279, 4.1, 18.772], [5.969, 9.424, 15.087], [10.332, 4.125, 24.262], [8.78, 9.405, 18.794], [10.329, 0.628, 24.261], [5.077, 4.127, 24.287], [6.269, 7.711, 20.707], [5.034, 2.38, 22.33], [3.602, 0.633, 20.056], [6.213, 4.125, 20.692], [4.933, 9.436, 20.184], [3.584, 2.525, 18.173], [2.316, 2.372, 22.515], [7.56, 7.647, 19.159], [1.201, 7.624, 22.791], [9.037, 9.378, 23.893], [4.941, 9.436, 16.81], [7.56, 5.879, 22.514], [3.543, 2.545, 14.854], [9.013, 7.595, 20.569], [7.891, 7.628, 24.328], [6.446, 4.129, 22.812], [10.286, 9.378, 22.306], [3.621, 9.204, 18.471], [1.272, 2.204, 18.867], [8.93, 4.245, 20.516], [6.14, 8.974, 18.452], [9.805, 3.968, 18.069], [8.819, 6.151, 18.506], [10.437, 5.485, 16.61], [10.267, 2.985, 15.581], [1.638, 2.178, 15.243], [0.29, 8.891, 14.028], [1.173, 9.319, 18.717], [7.941, 0.547, 17.868], [5.578, 2.742, 11.988], [7.413, 1.038, 12.566], [5.0, 0.13, 12.941], [7.672, 4.068, 18.8], [3.775, 6.854, 11.773], [4.669, 7.944, 13.42], [5.998, 2.732, 18.626], [0.932, 0.85, 13.613], [5.056, 2.494, 16.521], [8.374, 2.459, 14.871], [8.532, 6.238, 12.654], [5.075, 4.56, 16.182], [8.574, 1.932, 19.242], [0.733, 5.869, 14.642], [10.34, 9.47, 15.924], [1.044, 5.992, 18.596], [6.696, 6.603, 14.644]]}, "run_times": ["melt and quench of 2 cells with the learned potential PET-MAD, 64 runs (170 atoms): 4,447 to 6,312 s each on 4 vCPUs (AMD EPYC).", "r²SCAN relaxation, 128 runs (170 atoms): 335 to 3,341 s each on 16 vCPUs (AMD EPYC, Intel Xeon).", "HSE06 single point, 4 runs (170 atoms): 583 to 734 s each on 16 vCPUs (AMD EPYC)."]}